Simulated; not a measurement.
{"formula": "Ti2Rh3Ir3", "space_group": "Pmmm", "property": "plasma frequency and Fermi velocity", "method": {"name": "r²SCAN", "program": "The DFT code and BoltzTraP2 26.3.1", "known_error": "In our tests on 28 metals, its plasma frequencies missed the measured ones by 13% in the median and were mostly too high, most of all in the magnets Fe and FeSn, at 1.7 and 2.6 times the measured."}, "notes": ["BoltzTraP2 interpolated the bands from 5517 irreducible k-points. The sums over the Fermi surface are at 300 K, without spin–orbit coupling. The plasma frequency is Drude's, unscreened. All electrons are taken to have one mean free path λ, which isn't calculated. Correlations that make electrons heavier are left out."], "values": {"plasma_frequency_eV": 5.76, "rms_fermi_velocity_1e5_m_per_s": 5.04, "resistivity_times_mean_free_path_1e-16_ohm_m2": 8.22, "lowest_plasma_frequency_eV": 5.62, "highest_plasma_frequency_eV": 5.92, "resistivity_times_mean_free_path_along_best_axis_1e-16_ohm_m2": 7.93, "resistivity_times_mean_free_path_along_worst_axis_1e-16_ohm_m2": 8.49}, "structure": {"cell": {"a": 3.833, "b": 3.834, "c": 7.681}, "sites": [["Ti", "2q", 0, 0, 0.2499], ["Rh", "1b", 0.5, 0, 0], ["Rh", "1d", 0.5, 0, 0.5], ["Rh", "1e", 0, 0.5, 0], ["Ir", "1g", 0, 0.5, 0.5], ["Ir", "2t", 0.5, 0.5, 0.25]], "relaxed_in": "r²SCAN", "starting_structure": "a calculated one from the Open Quantum Materials Database"}, "ground_state": {"method": "r²SCAN", "program": "dft", "energy_above_hull_meV_per_atom": 1, "magnetic_order": "none"}, "notes_on_the_results": {"notes": ["The plasma frequency is 5.92 eV along a, 5.73 along c and 5.62 along b, with a root mean square of 5.76. On their own k-mesh, these sums have 0.70 states per eV and atom at the Fermi level.", "The resistivity times λ is 7.93 × 10⁻¹⁶ Ω m² along a, 8.25 along c and 8.49 along b, with a harmonic mean of 8.22."]}, "run_times": {"this_property": ["r²SCAN single point with band energies (8 atoms, 384 k-points, bands at 125 k-points): 19 s on 4 vCPUs (AMD EPYC).", "r²SCAN single point with band energies, 13 runs (8 atoms, 384 k-points): from 10 s (bands at 304 k-points) to 20 s (bands at 1,103 k-points) on 16 vCPUs (AMD EPYC), summing to 3.3 min.", "BoltzTraP2, band interpolation and Boltzmann transport, 4 runs (8 atoms, 10 bands): from 6 s (125 irreducible k-points) to 26 s (2,047 irreducible k-points) on 4 vCPUs (AMD EPYC), summing to 48 s.", "BoltzTraP2, band interpolation and Boltzmann transport (8 atoms, 10 bands, 5,517 irreducible k-points): 1.7 min on 32 vCPUs (AMD EPYC).", "Together these used 1.9 vCPU-hours."]}}